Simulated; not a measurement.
{"formula": "CaCrAs2O7", "space_group": "P2_1/c", "property": "orbital make-up of the electronic states", "method": {"name": "r²SCAN+U (U = 1 eV on Cr), with Löwdin's projections of the states", "program": "our DFT code", "known_error": "In our tests on eleven compounds of Cr to Ni, VASP's U, which acts on other orbitals than our DFT code's, gave the d states 1 to 9 points more of the valence edge, in one made the lowest empty state another band's, and moved the d states' centre up by up to 0.4 eV and the anion's p down by up to 0.6 in the five where those were compared, while another choice of orbitals often changes a share by 10 to 60% of itself."}, "notes": ["Our DFT code projects the states on free atoms' orbitals, made orthogonal by Löwdin's method, and our own script averages over energy, so counts and shares are approximate.", "A shell's centre is the mean energy of the middle 80% of its filled states, over all its element's atoms, and its marks are the means around their 10% and 90% points. Its count includes its share of the bonds, so a formally empty shell has one too.", "What a shell has below the lowest energy that is counted, as in the 2s bands of N, O and F, is left out, so its count can be short.", "Energies are from the valence-band top, and states are counted down to −12 eV, or −17 for As 4s. A shell may have gaps between its marks, so its centre is a mean and needn't be a level. Weight in a distant band can pull a mark far out, and the centre too.", "The U lowers the filled states of the shell that it acts on and raises the empty ones, so these figures depend on its size.", "The shares of the highest filled and the lowest empty state are means over any states that are degenerate with them. Those within 0.3 eV can differ, since a flatter band nearby can outweigh that state.", "The empty d shell of Ca is projected on for the shares, and not for the counts.", "The d shell of Ca is wide enough to take in part of the neighbours' states, so its weight in the filled states can be too high.", "The remaining notes are on the crystal's structure and ground state.", "In our tests on oxides, the gap in r²SCAN with a U missed measured ones by 0.5 eV on average, and was about as often too wide as too narrow.", "r²SCAN+U can choose the wrong magnetic order, or give one to a crystal that really has none."], "caution": "Some of these results are doubtful; see the notes after them.", "values": {"filled_shells": {"Cr 3d": {"electrons_per_atom": 4.3, "centre_eV": -1.46, "lower_mark_eV": -5.4, "upper_mark_eV": -0.1}, "As 4s": {"electrons_per_atom": 0.5, "centre_eV": -11.07, "lower_mark_eV": -12.1, "upper_mark_eV": -9.0}, "As 4p": {"electrons_per_atom": 1.1, "centre_eV": -7.16, "lower_mark_eV": -8.4, "upper_mark_eV": -4.9}, "O 2p": {"electrons_per_atom": 4.9, "centre_eV": -4.87, "lower_mark_eV": -7.9, "upper_mark_eV": -3.2}}, "shares_within_0.3_eV_of_the_valence_band_top_percent": {"Cr 3d": 77, "O 2p": 12, "As 4p": 1, "the rest": 10}, "shares_within_0.3_eV_of_the_conduction_band_bottom_percent": {"As 4s": 22, "O 2p": 20, "Cr 3d": 5, "As 4p": 1, "the rest": 52}, "shares_of_the_highest_filled_state_percent": {"Cr 3d": 76, "O 2p": 14, "As 4p": 1, "the rest": 9}, "shares_of_the_lowest_empty_state_percent": {"As 4s": 21, "O 2p": 17, "Cr 3d": 5, "As 4p": 1, "the rest": 56}}, "structure": {"cell": {"a": 7.405, "b": 9.036, "c": 9.456, "beta": 110.8}, "sites": [["Ca", "4e", 0.2453, 0.0647, 0.0809], ["Cr", "4e", 0.2863, 0.0552, 0.6743], ["As", "4e", 0.0731, 0.7379, 0.7592], ["As", "4e", 0.4686, 0.7078, 0.0377], ["O", "4e", 0.0559, 0.6361, 0.6079], ["O", "4e", 0.1321, 0.2336, 0.7031], ["O", "4e", 0.1512, 0.588, 0.269], ["O", "4e", 0.2435, 0.6443, 0.9135], ["O", "4e", 0.3693, 0.2028, 0.5487], ["O", "4e", 0.4681, 0.6193, 0.5961], ["O", "4e", 0.4968, 0.0824, 0.3246]], "relaxed_in": "r²SCAN+U (U = 1 eV on Cr)", "starting_structure": "a calculated one from the Materials Project"}, "ground_state": {"method": "r²SCAN+U", "program": "our DFT code", "energy_above_hull_meV_per_atom": 113, "magnetic_order": "antiferromagnetic"}, "notes_on_the_results": {"notes": ["The rest of the states lies in shells that aren't named, such as most elements' outer s, or in no orbital, as between the atoms. At the conduction-band bottom it is so large that the named shells are a poor description. Most metals' empty p shells aren't projected on, so their neighbours' counts and shares take in part of that weight.", "The remaining notes are on the crystal's structure and ground state.", "The electrons with a U may settle in several states, and this is the lowest that a search found in this cell."]}, "run_times": {"this_property": ["Our DFT code, r²SCAN+U single point with density of states, 2 runs (44 atoms, 36 k-points, 336-point k-mesh for the density of states, spin-polarised): 7.4 to 14 min each on 16 vCPUs.", "Of these, the runs added for the analysis of the shells (methods run: r²SCAN+U) used 2.0 vCPU-hours.", "Of these, the runs added for the analysis of the band edges (methods run: r²SCAN+U) used 3.8 vCPU-hours.", "A calculation may also rest on runs that weren't added for it."]}}